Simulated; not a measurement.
{"formula": "Hf4CrZn3", "space_group": "P4/mmm", "property": "plasma frequency and Fermi velocity", "method": {"name": "r²SCAN", "program": "The DFT code and BoltzTraP2 26.3.1", "known_error": "In our tests on 28 metals, its plasma frequencies missed the measured ones by 13% in the median and were mostly too high, most of all in the magnets Fe and FeSn, at 1.7 and 2.6 times the measured."}, "notes": ["BoltzTraP2 interpolated the bands from 360 irreducible k-points. The sums over the Fermi surface are at 300 K, without spin–orbit coupling. The plasma frequency is Drude's, unscreened. All electrons are taken to have one mean free path λ, which isn't calculated. Correlations that make electrons heavier are left out.", "These are the figures of the magnetic order that is given, and can change much with that order.", "The remaining notes are on the crystal's structure and ground state.", "r²SCAN puts the magnetic metals Cr, Fe and Co too low in energy beside many of their compounds, so one that has been made can seem unstable, most of all where that element is among its competing phases.", "r²SCAN can give a metal moments that are too large, or that the real one lacks, and can choose the wrong order."], "caution": "The crystal's structure or ground state is in some doubt; see the notes after the results.", "structure": {"cell": {"a": 3.253, "c": 13.279}, "sites": [["Hf", "2g", 0, 0, 0.1215], ["Hf", "2g", 0, 0, 0.3743], ["Cr", "1c", 0.5, 0.5, 0], ["Zn", "1d", 0.5, 0.5, 0.5], ["Zn", "2h", 0.5, 0.5, 0.2493]], "relaxed_in": "r²SCAN", "starting_structure": "a calculated one from the Alexandria database"}, "values": {"plasma_frequency_eV": 2.75, "rms_fermi_velocity_1e5_m_per_s": 3.2, "resistivity_times_mean_free_path_1e-16_ohm_m2": 22.9, "lowest_plasma_frequency_eV": 1.47, "highest_plasma_frequency_eV": 3.21, "resistivity_times_mean_free_path_along_best_axis_1e-16_ohm_m2": 17.3, "resistivity_times_mean_free_path_along_worst_axis_1e-16_ohm_m2": 63.3, "spin_polarisation_of_current_percent": -19}, "ground_state": {"method": "r²SCAN", "program": "dft", "energy_above_hull_meV_per_atom": 47, "magnetic_order": "ferromagnetic", "kind_of_order_is_decided_in_this_method": false}, "notes_on_the_results": {"notes": ["The plasma frequency is 3.21 eV in the ab plane and 1.47 along c, with a root mean square of 2.75.", "The resistivity times λ is 17.3 × 10⁻¹⁶ Ω m² in the ab plane and 63.3 along c, with a harmonic mean of 22.9.", "The mean plasma frequency is 1.75 eV for the majority spin and 2.13 eV for the minority spin, which add in squares. In these sums the two spins have 0.18 and 0.32 states per eV and atom, with root-mean-square velocities of 3.39 and 3.09 × 10⁵ m/s. With one relaxation time, the current's spin polarisation is 19%, in favour of the minority spin.", "The remaining notes are on the crystal's structure and ground state.", "The magnetic order is undecided, since the lowest states are too close to rank with confidence."]}, "run_times": {"this_property": ["r²SCAN single point with band energies, 5 runs (8 atoms, 800 k-points, spin-polarised): from 13 s (bands at 156 k-points) to 23 s (bands at 70 k-points) on 16 vCPUs, summing to 99 s.", "BoltzTraP2, band interpolation and Boltzmann transport, 3 runs (8 atoms, 12 bands): from 3 s (70 irreducible k-points) to 6 s (360 irreducible k-points) on 4 vCPUs (AMD EPYC), summing to 13 s.", "Together these used 27 vCPU-minutes."]}}